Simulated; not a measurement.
{"formula": "Cu3AsS4", "space_group": "Pmn2_1", "property": "point defect", "of": {"defect": "S vacancy", "site": ["S", "4b", 0.2489, 0.6626, 0.3747]}, "method": {"name": "DD-RSH-CAM supercell at one k-point, with the atoms held where r²SCAN left them after a search in PBEsol, and corrected for its size", "program": "VASP 6.6.1, with our DFT code for the band gap and the permittivities, and pydefect 0.10.1 for the correction", "known_error": "Seven anion vacancies' levels were 0.2 eV from measured ones on average."}, "notes": ["Those differ slightly, which adds to the error of any difference between the runs, and can by itself fail a check.", "The remaining notes are on the crystal's structure and ground state.", "r²SCAN puts Cu's and Ag's filled d levels too high, so such a compound's gap is typically 0.6 to 1.1 eV too narrow, and can close."], "caution": "Some of these results are doubtful; see the notes after them.", "values": {"host_band_gap_eV": 1.13, "stable_charges": [0], "further_charges_may_be_stable": true, "transition_levels": []}, "structure": {"cell": {"a": 7.373, "b": 6.407, "c": 6.127}, "sites": [["Cu", "2a", 0, 0.1595, 0], ["Cu", "4b", 0.2494, 0.3285, 0.5047], ["As", "2a", 0, 0.83, 0.498], ["S", "2a", 0, 0.1575, 0.3719], ["S", "2a", 0, 0.8268, 0.8646], ["S", "4b", 0.2489, 0.6626, 0.3747]], "relaxed_in": "r²SCAN", "starting_structure": "a measured one from the Crystallography Open Database"}, "ground_state": {"method": "r²SCAN", "program": "our DFT code", "energy_above_hull_meV_per_atom": 24, "magnetic_order": "none"}, "notes_on_the_results": {"notes": ["Charges from +2 to 0 were calculated, in a supercell of 64 atoms whose images lie 11.5 Å apart. There, at one mean-value k-point, away from Γ, VASP relaxed eight defect structures with PBEsol, and then, with r²SCAN, the best at each charge that the defect held. A relaxation stops, often at its first step in the second functional, once it is predicted to gain under 4 meV more in the first or 8 meV in the second, and that gain is counted. One that runs out of steps may have up to 50 meV left. The size correction (after Kumagai and Oba) uses a static permittivity of 13.2 to 14.4 by axis, from our DFT code's perturbation theory with r²SCAN. That functional gives this crystal a direct gap of only 0.16 eV, so the permittivity is a rough one, from a coarse k-mesh that avoids the points of high symmetry. Of three sites it is on the one that is lowest at a charge of +2, by 0.01 and 0.21 eV in PBEsol. Its other charges were started only there, and on another site its levels may differ.", "VASP then ran DD-RSH-CAM on one of the defect's structures and on the perfect cell, with the atoms held. Those are the states that were stable in r²SCAN or might become so, and the hybrid hasn't tested any other charge. The valence-band top is the perfect cell's highest level, moved by r²SCAN's step from its k-point to the true top, and the gap of 1.1 eV is DD-RSH-CAM's by our DFT code. DD-RSH-CAM's share of exact exchange falls from 100% at short range to 7% at long range, which is the inverse of the crystal's electronic permittivity, and is half way between at 0.4 Å. In our tests DD-RSH-CAM gives Cu₂O its measured gap, but makes those of CuCl, CuBr and CuI 0.5 to 0.8 eV too wide.", "The defect is neutral at every Fermi level, with no level found in the gap. No positive state was found to be stable in the gap. No negative state was found to be stable in the gap.", "Counting from the valence-band top, the study from r²SCAN's energies, in HSE06's gap of 0.9 eV, has no level in the gap.", "At a charge of 0, its nearest As (at first 2.26 Å away) moves about 0.3 Å inwards, and its 3 nearest Cu (at first 2.27 to 2.31 Å away) move about 0.6 Å outwards.", "No run was made at a negative charge, since the search stops where PBEsol shows no level of the defect's own for more electrons, so such a state isn't ruled out.", "Another form of this crystal is 2 meV per atom lower, so this one may be unstable to a distortion that this supercell can't hold."]}, "run_times": {"this_property": ["Our DFT code, r²SCAN DFPT permittivity and Born charges with their ground state (16 atoms, 150 k-points, 891-point k-mesh for the density and further k-points of its own for the field's response): 5.5 min on 16 vCPUs (Intel Xeon).", "Our DFT code, RPA@r²SCAN dielectric matrix at one q-point with its ground state (16 atoms, 2 k-points, 1,207 empty bands, 150 eV screening cutoff): 19 s on 16 vCPUs (AMD EPYC).", "Our DFT code, DD-RSH-CAM single point (16 atoms, 54 k-points): 98 s on 16 vCPUs (AMD EPYC).", "Our DFT code, DD-RSH-CAM's screened stand-in single point with band energies (16 atoms, 54 k-points, bands at 2 k-points): 2.4 min on 16 vCPUs (AMD EPYC).", "Our DFT code, r²SCAN single point (16 atoms, 36 k-points): 14 s on 4 vCPUs (AMD EPYC).", "Our DFT code, HSE06 single point with band energies, 2 runs (16 atoms, 54 k-points): 2.5 min (bands at 2 k-points) and 2.8 min (bands at 4 k-points) on 16 vCPUs (AMD EPYC).", "Our DFT code, HSE06 single point (16 atoms, 54 k-points): 87 s on 16 vCPUs (AMD EPYC).", "Our DFT code, r²SCAN single point with band energies (16 atoms, 64 k-points, bands at 4 k-points): 14 s on 4 vCPUs (AMD EPYC).", "Our DFT code, r²SCAN DFPT permittivity and Born charges with their ground state (16 atoms, 36 k-points): 4.2 min on 16 vCPUs (AMD EPYC).", "Our DFT code, r²SCAN DFPT Γ-point phonons with their ground state (16 atoms, 36 k-points): 45 min on 16 vCPUs (AMD EPYC).", "pydefect, finite-size charge corrections, 5 runs: 2 to 3 s each on 4 vCPUs (AMD EPYC), summing to 13 s.", "Its runs, timed or not, include those on the perfect crystal, and the semilocal search for the defect's structures."]}}